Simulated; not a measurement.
{"formula": "Ba2EuPuO6", "space_group": "P2_1/c", "property": "effective masses", "method": {"name": "r²SCAN without spin–orbit coupling or phonons, as the bare bands' conductivity masses, averaged over each edge's carriers at 300 K", "program": "The DFT code and BoltzTraP2 26.3.1"}, "notes": ["A carrier's mass is the harmonic mean over directions.", "The distance to the next band is the least at one k-point, among the states within 0.1 eV of the edge.", "The moments are held in their order, which a real crystal may have lost at 300 K. Another order, even of nearly the same energy, can halve or double a heavy mass.", "Values are capped at 50 mₑ. A heavier mass is only rough, and the interpolation's noise can make it far too light.", "In reality an actinide's 5f bands are much changed by spin–orbit coupling and by correlation, which are left out, so the figures for any edge that is made of them are only a rough guide.", "The remaining notes are on the crystal's structure and ground state.", "r²SCAN puts Eu's filled 4f levels too high, which narrows the gap of a compound of divalent Eu or closes it, and its volume can be 5% too small. It also binds trivalent Eu too weakly, by about 0.6 eV for each Eu atom beyond its usual error, in our test against measurement.", "A partly filled 5f shell has several states in r²SCAN, and a calculation can end in one that is up to 0.1 eV per atom above the lowest, with another gap and another ranking of the magnetic orders.", "r²SCAN puts the filled 5f levels of plutonium too high and the empty ones too low, so the real gap may be much wider than r²SCAN's, as it was by 1.5 to 2 eV in our tests of three dioxides.", "r²SCAN can choose the wrong magnetic order, or give one to a crystal that really has none."], "caution": "Some of these results are doubtful; see the notes after them.", "structure": {"cell": {"a": 6.211, "b": 6.16, "c": 10.676, "beta": 125.38}, "sites": [["Ba", "4e", 0.2567, 0.016, 0.7502], ["Eu", "2a", 0, 0, 0], ["Pu", "2d", 0.5, 0, 0.5], ["O", "4e", 0.1867, 0.0142, 0.2608], ["O", "4e", 0.2805, 0.7227, 0.0387], ["O", "4e", 0.3219, 0.2388, 0.0425]], "relaxed_in": "r²SCAN", "starting_structure": "a guess, made by putting other elements into another crystal's structure, and relaxing or resizing it with learned potentials"}, "values": {"electron_mass_mₑ": 24, "electron_masses_by_direction_mₑ": {"at 3° from a": 15, "along b": 18, "at 3° from the normal to the ab plane": "over 50"}, "electron_density_of_states_mass_mₑ": 14, "effective_density_of_conduction_states_at_300_K_per_cm3": 1.3e+21, "distance_to_the_next_conduction_band_of_its_spin_eV": 0.0, "hole_mass_mₑ": 11, "hole_masses_by_direction_mₑ": {"at 9° from the normal to the bc plane": 8.9, "along b": 11, "at 9° from c": 17}, "hole_density_of_states_mass_mₑ": 7.6, "effective_density_of_valence_states_at_300_K_per_cm3": 5.2e+20, "distance_to_the_next_valence_band_of_its_spin_eV": 0.0}, "ground_state": {"method": "r²SCAN", "program": "dft", "energy_above_hull_meV_per_atom": 0, "magnetic_order": "antiferromagnetic"}, "notes_on_the_results": {"notes": ["Electrons: 15.2 mₑ at 3° from a, 17.5 along b and 240 at 3° from the normal to the ab plane, with a harmonic mean of 23.6. Their density-of-states mass, with all bands and valleys, is 13.8 mₑ. At the edge's own wavevector, the next band of its spin lies 0.02 eV higher. Among the states within 0.1 eV of the edge, that vertical distance falls to zero.", "HSE06 puts a band edge in another valley, so the masses may differ from these.", "The gap of these bands, 0.41 eV, is well under HSE06's, 3.12, so their edges may be other states than the real ones, or have other shapes.", "The magnetic cell is twice as large as the crystal's primitive cell. That folds the bands, so the next band can be the same one, brought from another wavevector.", "The remaining notes are on the crystal's structure and ground state.", "Learned potentials relaxed some other structures of this formula and put them higher, and DFT didn't calculate them, so one may still be lower.", "The ground state's moments on plutonium are the spins alone, without the orbital moments that spin–orbit coupling brings. The real moments on plutonium, and their order, may be quite different, or they may vanish.", "Its Eu has a moment of about 6 μB, which marks it as trivalent, or nearly so. The real trivalent ion has no moment in its ground state, since its orbital moment, which is left out here, cancels its spin. r²SCAN also puts its one empty majority-spin 4f level at or just above the Fermi level, which closes any real gap or makes it far too narrow.", "The ground state's band edges weren't searched for again with spin–orbit coupling, so its gap with that may be too wide."], "on_the_method": {"known_error": "We have no test on magnets or on bands as narrow as its electrons' and holes', whose masses depend strongly on the functional, and whose real carriers often hop as small polarons."}}, "run_times": {"this_property": ["r²SCAN single point with band energies, 6 runs (40 atoms, 60 k-points, spin-polarised): from 18 min (bands at 160 k-points) to 67 min (bands at 170 k-points) on 16 vCPUs, summing to 3.5 h.", "BoltzTraP2, band interpolation and Boltzmann transport (40 atoms, 24 bands, 154 irreducible k-points): 6 s on 4 vCPUs (Intel Xeon).", "Together these used 56 vCPU-hours."]}}